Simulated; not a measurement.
{"formula": "C14H13NO3S", "space_group": "P-1", "property": "band gap", "method": {"name": "HSE06, without phonons or spin–orbit coupling, but for the values that name the coupling", "program": "dft", "known_error": ""}, "notes": ["Coordinates of k are in the reciprocal axes of the conventional cell."], "structure": {"cell": {"a": 7.843, "b": 8.469, "c": 9.973, "alpha": 88.23, "beta": 66.68, "gamma": 84.33}, "sites": [["C", "2i", 0.0448, 0.0526, 0.3279], ["C", "2i", 0.0707, 0.2062, 0.3558], ["C", "2i", 0.0791, 0.6793, 0.5816], ["C", "2i", 0.1362, 0.9865, 0.6361], ["C", "2i", 0.12, 0.8101, 0.9983], ["C", "2i", 0.1756, 0.6711, 0.074], ["C", "2i", 0.2586, 0.72, 0.5457], ["C", "2i", 0.2423, 0.5181, 0.9951], ["C", "2i", 0.2396, 0.5034, 0.8565], ["C", "2i", 0.2868, 0.8734, 0.5737], ["C", "2i", 0.312, 0.3846, 0.0539], ["C", "2i", 0.3009, 0.3632, 0.7773], ["C", "2i", 0.3696, 0.2333, 0.8362], ["C", "2i", 0.3755, 0.2433, 0.9728], ["H", "2i", 0.0095, 0.7847, 0.9637], ["H", "2i", 0.0571, 0.559, 0.563], ["H", "2i", 0.0713, 0.9112, 0.0728], ["H", "2i", 0.1573, 0.1066, 0.6566], ["H", "2i", 0.1624, 0.9641, 0.2814], ["H", "2i", 0.1883, 0.6047, 0.81], ["H", "2i", 0.2394, 0.8392, 0.9004], ["H", "2i", 0.296, 0.3555, 0.6706], ["H", "2i", 0.2675, 0.5138, 0.2336], ["H", "2i", 0.3758, 0.6315, 0.498], ["H", "2i", 0.4275, 0.9024, 0.5485], ["H", "2i", 0.4214, 0.1228, 0.7755], ["H", "2i", 0.4324, 0.1426, 0.0163], ["O", "2i", 0.1677, 0.6888, 0.199], ["O", "2i", 0.3023, 0.3421, 0.435], ["O", "2i", 0.4291, 0.1277, 0.247], ["N", "2i", 0.3227, 0.4021, 0.1892], ["S", "2i", 0.2971, 0.2622, 0.3115]], "relaxed_in": "r²SCAN+rVV10", "starting_structure": "a measured one from the Crystallography Open Database"}, "values": {"band_gap_eV": 3.67, "gap_type": "indirect", "valence_top_at": "zone-boundary point k = (0.5, 0.5, 0)", "conduction_bottom_at": "zone-boundary point k = (0, 0, 0.5)", "least_direct_gap_eV": 3.77, "least_direct_gap_at": "Γ", "band_gap_with_spin_orbit_eV": 3.67}, "ground_state": {"method": "r²SCAN+rVV10", "program": "dft", "energy_above_hull_meV_per_atom": 215, "band_gap_eV": 2.89, "magnetic_order": "none"}, "notes_on_the_results": {"notes": ["Spin–orbit coupling doesn't change the gap in r²SCAN on this structure, and so is taken not to change HSE06's.", "The remaining notes are on the crystal's structure and ground state.", "Its volume ends 6% smaller than in the measured structure from which it began. The calculation leaves out thermal and zero-point expansion."]}, "run_times": {"this_property": ["HSE06 single point with band energies (64 atoms, 18 k-points, bands at 7 k-points): 34 s on 32 vCPUs (Intel Xeon).", "r²SCAN single point, 2 runs (64 atoms): 11 s (3×3×3 k-mesh) and 30 s (72 k-points) on 16 vCPUs (Intel Xeon).", "r²SCAN single point with band energies, 2 runs (64 atoms, 3×3×3 k-mesh): 34 s (bands at 53 k-points) and 46 s (bands at 94 k-points) on 16 vCPUs (Intel Xeon).", "r²SCAN+SOC single point with band energies (64 atoms, 3×3×3 k-mesh, with a search for the band edges over many further k-points): 37 s on 16 vCPUs (Intel Xeon).", "Together these used 60 vCPU-minutes.", "Of these, the runs added for a study of the band edges with spin–orbit coupling (methods run: r²SCAN, r²SCAN+SOC) used 42 vCPU-minutes.", "A calculation may also rest on runs that weren't added for it."]}}